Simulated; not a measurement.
{"formula": "Sc6PtSn2", "space_group": "P-62m", "property": "relaxed structure and formation energy", "method": {"name": "r²SCAN", "program": "dft", "known_error": "On alloys and other crystals with few anions or none in our tests, it missed measured formation enthalpies by 0.05 eV per atom and volumes by 1.5% on average. Its competing phases and elements may have used any of our builds. Put on one zero, their energies agreed within 0.13 meV per atom in nine of ten, but about one magnetic run in fifty ended in another state."}, "notes": ["The values with spin–orbit coupling rest on a further run, with no atom moved and the spins started along c. All the others leave it out.", "The hull is built from a list of measured and predicted phases of these elements, in the same method. Most of those were relaxed by a learned potential and then loosely by DFT, which in a few left the potential's cell as it was.", "In our tests the cohesive energies of 22 transition metals missed by 0.4 eV per atom on average, and a compound carries its elements' errors in proportion.", "The states at the Fermi level are averaged over about 0.1 eV.", "A label such as Sc1 counts that element's sites, in the structure's order.", "The formation energy is relative to hcp Sc (ferromagnetic in r²SCAN, unlike the real metal; the moments lower that metal by about 40 meV per Sc atom), fcc Pt and grey Sn.", "Our list of phases has no other structure of this formula, so none was compared.", "r²SCAN puts grey tin, the reference for Sn, about 0.1 eV per atom too far below white tin, the metal (against the real difference in Mehl et al., arXiv:2010.07168). So a metal's formation energy can be about 0.1 eV too high for each Sn atom, as our fit to measured intermetallics also finds, with a wide scatter. That changes its energy above the hull only where elemental Sn is a competing phase.", "r²SCAN can give a metal moments that are too large, or that the real one lacks, and can choose the wrong order."], "values": {"formation_energy_eV_per_atom": -0.771, "energy_above_hull_meV_per_atom": 26, "cohesive_energy_eV_per_atom": 4.81, "band_gap_eV": 0.0, "states_at_fermi_level_per_eV_per_atom": 0.73, "unenhanced_sommerfeld_coefficient_mJ_per_K2_per_mol_of_atoms": 1.71, "density_g_per_cm3": 5.7, "volume_Å3_per_atom": 22.72, "magnetic_order": "ferromagnetic", "kind_of_order_is_decided_in_this_method": true, "net_moment_μB_per_formula_unit": 3.49, "formation_energy_with_spin_orbit_eV_per_atom": -0.772, "band_gap_with_spin_orbit_eV": 0.0, "states_at_fermi_level_with_spin_orbit_per_eV_per_atom": 0.73, "dimensions_of_bonding": 3, "is_polar": false, "nearest_neighbours_Å": {"Sc–Pt": 2.71, "Sc–Sn": 3.03}, "neighbours": {"Sc1": "4 Sn at 3.08 Å, 1 Pt at 3.12 Å and 6 Sc (4 at 3.32 and 2 at 3.41 Å)", "Sc2": "2 Pt at 2.71 Å (89° apart), 2 Sn at 3.03 Å and 8 Sc (4 at 3.32, 2 at 3.35 and 2 at 3.41 Å)", "Pt": "9 Sc (6 at 2.71 and 3 at 3.12 Å)", "Sn": "9 Sc (3 at 3.03 and 6 at 3.08 Å)"}, "shortest_distances_of_other_pairs_Å": {"Pt–Pt": 3.8, "Sn–Sn": 3.8}, "lowest_mixture_of_other_formulas": [{"formula": "Sc5Sn3", "space_group": "P6_3/mcm", "share_of_atoms": 0.444, "formation_energy_eV_per_atom": -0.753, "structure_is_from": "the Materials Project"}, {"formula": "Sc2Pt", "space_group": "Pnma", "share_of_atoms": 0.333, "formation_energy_eV_per_atom": -1.047, "structure_is_from": "the Materials Project"}, {"formula": "Sc3Sn", "space_group": "P6_3/mmc", "share_of_atoms": 0.222, "formation_energy_eV_per_atom": -0.509, "structure_is_from": "the Materials Project"}], "energy_above_that_mixture_meV_per_atom": 26}, "structure": {"cell": {"a": 7.878, "c": 3.804}, "sites": [["Sc", "3f", 0.3957, 0, 0], ["Sc", "3g", 0.7544, 0, 0.5], ["Pt", "1a", 0, 0, 0], ["Sn", "2d", "1/3", "2/3", 0.5]], "relaxed_in": "r²SCAN", "before_relaxation": {"source": "a calculated one from the Alexandria database", "space_group": "P-62m", "cell": {"a": 7.99, "c": 3.691}, "sites": [["Sc", "3f", 0.3893, 0, 0], ["Sc", "3g", 0.7508, 0, 0.5], ["Pt", "1a", 0, 0, 0], ["Sn", "2d", "1/3", "2/3", 0.5]]}}, "notes_on_the_results": {"notes": ["DFT reaches this structure both by itself and after a learned potential has taken the relaxation's first steps. No distortion of lower symmetry was looked for, except any that an order of spins or orbitals brings, so the crystal may be unstable against one."]}, "run_times": {"relaxation_and_ground_state": ["The learned potential PET-MAD, first guess at the structure, which DFT may not use (9 atoms): 10 s on 4 vCPUs (AMD EPYC).", "r²SCAN single point, 8 runs (9 atoms): from 12 s (250 k-points, light settings) to 72 s (624 k-points, spin-polarised) on 4 vCPUs (AMD EPYC), summing to 4.4 min.", "r²SCAN single point, 3 runs (spin-polarised): from 16 s (9 atoms, 637 k-points) to 72 s (18 atoms, 312 k-points) on 16 vCPUs (AMD EPYC), summing to 2.2 min.", "r²SCAN relaxation, 5 runs (spin-polarised): from 14 s (9 atoms, 128 k-points, 4 steps) to 2.2 min (18 atoms, 312 k-points, 5 steps) on 16 vCPUs (AMD EPYC), summing to 4.0 min.", "r²SCAN single point (18 atoms, 5×5×5 k-mesh, spin-polarised, light settings): 84 s on 16 vCPUs (AMD EPYC).", "r²SCAN single point (9 atoms, 250 k-points, spin-polarised, light settings): 9.1 min on 4 vCPUs (AMD EPYC).", "r²SCAN single point with band energies (9 atoms, 624 k-points, bands at 128 k-points, spin-polarised): 21 s on 16 vCPUs (AMD EPYC).", "r²SCAN single point with density of states (9 atoms, 128 k-points, 1,024-point k-mesh for the density of states, spin-polarised): 15 s on 16 vCPUs (AMD EPYC).", "r²SCAN+SOC single point with density of states (9 atoms, 128 k-points, 1,024-point k-mesh for the density of states): 49 s on 16 vCPUs (AMD EPYC).", "Together these used 3.3 vCPU-hours."]}}